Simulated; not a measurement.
{"formula": "RbTlCuCl5", "space_group": "C2/c", "property": "band gap", "method": {"name": "HSE06, without phonons or spin–orbit coupling, but for the values that name the coupling", "program": "dft", "known_error": "In our tests on 80 compounds of Cu or Ag, HSE06 missed the measured gap by 0.35 eV on average, and was usually too narrow."}, "notes": ["HSE06's band edges were sought on its k-mesh, at points where the ground state's bands lie at or near their edges, and where its own levels pointed to a narrower gap. So a place that symmetry doesn't fix is usually taken from those bands, and is only rough.", "The change that spin–orbit coupling makes to the gap is from HSE06 made self-consistent with it.", "In our tests on five halides of Tl or Pb, HSE06's gap with the coupling was 0.4 to 1.0 eV narrower than the measured one.", "Coordinates of k are in the reciprocal axes of the conventional cell.", "The remaining notes are on the crystal's structure and ground state.", "r²SCAN binds monovalent Cu in halides too weakly against divalent Cu and the metal, by 0.3 to 0.5 eV for each Cu atom in our tests against measurement. So it makes the real CuCl, CuBr and CuI unstable, and halides with less Cu too stable."], "structure": {"cell": {"a": 8.606, "b": 11.616, "c": 9.769, "beta": 112.43}, "sites": [["Rb", "4e", 0, 0.3534, 0.25], ["Tl", "4a", 0, 0, 0], ["Cu", "4e", 0, 0.6939, 0.25], ["Cl", "4e", 0, 0.079, 0.25], ["Cl", "8f", 0.1075, 0.2103, 0.6049], ["Cl", "8f", 0.188, 0.4214, 0.931]], "relaxed_in": "r²SCAN+rVV10", "starting_structure": "a calculated one from the Alexandria database"}, "values": {"band_gap_eV": 0.81, "gap_type": "indirect", "valence_top_at": "near k = (0.14, 0.05, 0.11)", "conduction_bottom_at": "Γ", "least_direct_gap_eV": 0.88, "least_direct_gap_at": "near k = (0.04, 0, 0)", "band_gap_with_spin_orbit_eV": 0.81, "least_direct_gap_with_spin_orbit_eV": 0.88}, "ground_state": {"method": "r²SCAN+rVV10", "program": "dft", "energy_above_hull_meV_per_atom": 67, "band_gap_eV": 0.24, "band_gap_with_spin_orbit_eV": 0.23, "magnetic_order": "none"}, "notes_on_the_results": {"notes": ["At their nearest, the two edges' k-points lie 0.16 Å⁻¹ apart.", "The coupling changes the ground state's gap by at most a third, and on average narrows its direct gaps by under a third of the least one, so the bands are taken not to be inverted by it."]}, "run_times": {"this_property": ["HSE06 single point with band energies, 3 runs (16 atoms, 45 k-points): from 42 s (bands at 11 k-points) to 50 s (bands at 10 k-points) on 32 vCPUs (Intel Xeon), summing to 2.3 min.", "HSE06 single point with band energies, 6 runs (16 atoms): from 28 s (12 k-points, bands at 6 k-points) to 64 s (3×3×3 k-mesh, bands at 10 k-points) on 16 vCPUs (Intel Xeon), summing to 4.7 min.", "HSE06 single point (16 atoms, 45 k-points): 33 s on 32 vCPUs (Intel Xeon).", "HSE06 single point, 2 runs (16 atoms): 19 s (12 k-points) and 38 s (3×3×3 k-mesh) on 16 vCPUs (Intel Xeon).", "HSE06+SOC single point with band energies, 3 runs (16 atoms, 3×3×3 k-mesh): from 3.7 min (bands at 3 k-points) to 5.7 min (bands at 10 k-points) on 32 vCPUs (Intel Xeon), summing to 14 min.", "Together these used 10 vCPU-hours."]}}